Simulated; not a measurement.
{"formula": "RuSn6Bi2", "space_group": "P-62m", "property": "orbital make-up of the electronic states", "method": {"name": "r²SCAN+rVV10, with Löwdin's projections of the states", "program": "our DFT code", "known_error": "In our tests on 61 crystals, our DFT code and VASP agreed within 0.05 eV on a centre and 1 point on a share nine times in ten, but another choice of orbitals often changes a share by 10 to 60% of itself, and typically moves a centre by 0.1 eV, or by 0.3 for an early metal's d and 0.7 for a metal's p."}, "notes": ["Our DFT code projects the states on free atoms' orbitals, made orthogonal by Löwdin's method, and our own script averages over energy, so counts and shares are approximate.", "A shell's centre is the mean energy of the middle 80% of its filled states, over all its element's atoms, and its marks are the means around their 10% and 90% points. Its count includes its share of the bonds, so a formally empty shell has one too.", "Energies are from the Fermi level, and states are counted down to −12 eV, or −17 for Sn 5s, Sn 5p, Bi 6s and Bi 6p. A shell may have gaps between its marks, so its centre is a mean and needn't be a level. Weight in a distant band can pull a mark far out, and the centre too.", "Densities of states are of both spins, and are converged to about 5%, except beside narrow peaks and in dips. Those at the Fermi level are averaged over about 0.1 eV, so beside a steep edge they take in its tail.", "The rest of the states lies in shells that aren't named, such as most elements' outer s, or in no orbital, as between the atoms. Most metals' empty p shells aren't projected on, so their neighbours' counts and shares take in part of that weight.", "These states are calculated without spin–orbit coupling, which would split Bi 6p and Sn 5p."], "values": {"filled_shells": {"Ru 4d": {"electrons_per_atom": 7.6, "centre_eV": -2.25, "lower_mark_eV": -5.0, "upper_mark_eV": -0.7}, "Sn 5s": {"electrons_per_atom": 1.6, "centre_eV": -6.67, "lower_mark_eV": -9.9, "upper_mark_eV": -1.7}, "Sn 5p": {"electrons_per_atom": 2.3, "centre_eV": -3.24, "lower_mark_eV": null, "upper_mark_eV": -0.6}, "Bi 6s": {"electrons_per_atom": 1.8, "centre_eV": -10.84, "lower_mark_eV": -12.2, "upper_mark_eV": -4.9}, "Bi 6p": {"electrons_per_atom": 3.0, "centre_eV": -3.06, "lower_mark_eV": -7.4, "upper_mark_eV": -0.7}}, "states_at_the_fermi_level_per_eV_per_atom": 0.48, "mean_states_per_eV_per_atom_in_ranges_from_the_fermi_level": {"−1.5 to 0 eV": 0.61, "−0.3 to 0 eV": 0.6, "0 to 0.3 eV": 0.45, "0 to 1.5 eV": 0.43}, "shares_at_the_fermi_level_percent": {"Sn 5p": 49, "Bi 6p": 17, "Ru 4d": 15, "Sn 5s": 14, "Bi 6s": 3, "the rest": 3}, "states_at_the_fermi_level_per_eV_per_atom_of_its_element": {"Ru 4d": 0.65, "Sn 5s": 0.1, "Sn 5p": 0.35, "Bi 6s": 0.058, "Bi 6p": 0.36}}, "structure": {"cell": {"a": 8.112, "c": 4.158}, "sites": [["Ru", "1a", 0, 0, 0], ["Sn", "3f", 0.3468, 0, 0], ["Sn", "3g", 0.7706, 0, 0.5], ["Bi", "2d", "1/3", "2/3", 0.5]], "relaxed_in": "r²SCAN+rVV10", "starting_structure": "a calculated one from the Alexandria database"}, "ground_state": {"method": "r²SCAN+rVV10", "program": "our DFT code", "energy_above_hull_meV_per_atom": 119, "magnetic_order": "none"}, "notes_on_the_results": {"notes": ["Part of Sn 5p lies far down, among the s bands, which pull its lower mark down to −9.0 eV, so that isn't given as a value.", "Within 1.5 eV of the Fermi level the density of states, per eV and atom and averaged over about 0.1 eV, is highest (0.71) at −1.40 eV. Within 1.5 eV of the Fermi level it is lowest (0.38) at +1.05 eV."]}, "run_times": {"this_property": ["Our DFT code, r²SCAN+rVV10 single point with density of states (9 atoms, 225 k-points, 1,600-point k-mesh for the density of states): 26 s on 16 vCPUs (AMD EPYC)."]}}